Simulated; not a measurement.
{"formula": "SrAg2As2", "space_group": "P4/nmm", "property": "optical response and colour of a metal", "method": {"name": "r²SCAN", "program": "dft", "known_error": "In our tests on 21 metals, its reflectance near 633 nm missed the measured one by 4 percentage points in the median, but by 19 to 28 in copper, TiN and AuAl₂, and in an earlier test by 38 in VN."}, "notes": ["The spectrum is that of independent particles, without local fields or spin–orbit coupling. The free electrons' damping isn't calculated, but taken as 0.1 eV. The transitions between bands are smeared by 0.1 eV, and their lifetimes, which would smooth peaks and dips, are left out.", "A reflectance is a flat surface's at normal incidence, and the colour is that of its mirror reflection in daylight. They and ε are means over polarisations. The film is free-standing and has that mean ε, and the sunlight is AM1.5G. The sphere is far smaller than the wavelength, and a value for a range is a mean over photon energy. The dip is the lowest clear local minimum from 390 to 750 nm, and its place is only rough.", "r²SCAN puts the filled d bands of Ag too high, so any transitions from them begin too low, in a true metal by some tenths of an eV.", "The lowest plasmon is taken as the first energy at which ε₁ rises through zero with an ε₂ under 2, or under 5 if that zero is sharp. The strongest peak of energy loss can lie far higher. Over 8 eV ε₁ often grazes zero, so the plasmon can be many eV wide, and another zero could have counted. Its energy hasn't been tested against measurement."], "caution": "The crystal's structure or ground state is in some doubt; see the notes after the results.", "values": {"unscreened_plasma_energy_of_free_electrons_eV": 4.0, "least_unscreened_plasma_energy_over_polarisations_eV": 1.86, "polarisation_of_plasmon_and_onset": "across c", "lowest_plasmon_eV": 12.93, "interband_onset_eV": null, "reflectance_percent": {"450 nm": 36, "550 nm": 34, "633 nm": 32, "650 nm": 35}, "permittivity_at_633_nm": {"ε1": 6.1, "ε2": 4.5}, "dip_in_reflectance": {"wavelength_nm": 600, "reflectance_percent": 29}, "interband_ε2": {"0.5 eV": 32, "0.75 eV": 26, "1 eV": 14, "1.25 eV": 9.5, "1.5 eV": 5.6, "2 eV": 4.7, "3 eV": 9.5, "5 eV": 7.5}, "colour_CIELAB": {"L*": 64, "a*": -3, "b*": -4, "C*": 5}, "sunlight_absorbed_by_an_opaque_piece_percent": 51, "daylight_through_a_10_nm_film_percent": 43, "width_of_hyperbolic_range_eV": 0.89, "absorption_of_a_small_sphere_in_water_um2_per_um3": {"400 to 700 nm": 18, "700 to 1350 nm": 9.5}, "mean_interband_ε2_from_800_to_2500_nm": 16}, "structure": {"origin_choice": 2, "cell": {"a": 4.449, "c": 11.242}, "sites": [["Sr", "2c", 0.25, 0.25, 0.2452], ["Ag", "2a", 0.75, 0.25, 0], ["Ag", "2c", 0.25, 0.25, 0.6335], ["As", "2b", 0.75, 0.25, 0.5], ["As", "2c", 0.25, 0.25, 0.8604]], "relaxed_in": "r²SCAN", "starting_structure": "a calculated one from the Open Quantum Materials Database"}, "ground_state": {"method": "r²SCAN", "program": "dft", "energy_above_hull_meV_per_atom": 70, "magnetic_order": "none"}, "notes_on_the_results": {"notes": ["The free electrons' plasma energy is 4.00 eV (4.7 across c and 1.9 along c). The plasmon is given for light polarised across c, where the crystal conducts best. That polarisation's ε₁ first rises through zero at 1.96 eV, but with an ε₂ of 3.8 that is too damped to count as a plasmon. With such a loss a zero counts only if its width is under a fifth of its energy, and this one's width is 0.48 eV. The lowest zero that is sharp, or has little loss, is the plasmon at 12.93 eV.", "Up to 8 eV, the mean ε₂ of the transitions between bands has local peaks of 11 at 2.4 eV and 11 at 3.7 eV. For light polarised across c, the ε₂ of the transitions between bands is already over 1 at 0.3 eV, the lowest energy that is looked at, so no onset is given. A clear window, in which it stays under 1 just above the plasmon, is looked for only where the plasmon lies under 5 eV.", "At 633 nm, by axis, ε is −0.06 + 3.8i across c and 18 + 6.0i along c. Depending on the polarisation, it reflects 27% across c and 40% along c, a contrast of 13 points.", "Between 0.5 and 5 eV, a small sphere of it in water absorbs with its most prominent peak at 1.80 eV, where its cross-section for each volume is 33 μm² per μm³ and ε is −2.9 + 3.9i for the polarisation that absorbs most. By 5 eV that cross-section has risen further, to 67. The sphere's plasmon needs ε₁ near −3.5 and a small ε₂.", "From 0.85 eV to 1.74 eV the crystal is hyperbolic: ε₁ is negative for one polarisation and positive for another, and in both larger in size than ε₂. The loss matters least at 1.40 eV, where ε is −13 + 8.3i across c and 10 + 5.9i along c. Its lower end is set by the positive ε₁, and just beyond it ε is 5.6 + 6.0i along c. Its upper end is set by the negative ε₁, and just beyond it ε is −4.0 + 4.1i across c.", "The remaining notes are on the crystal's structure and ground state.", "Another structure of this formula, one built by analogy with a form of BaAg₂As₂, in space group I4/mmm, lies 29 meV per atom below the crystal."]}, "run_times": {"this_property": ["r²SCAN single point with independent-particle optics (10 atoms, 256 k-points, 128-point k-mesh for the optics, 153 bands, k·p interpolation between the k-points): 61 s on 4 vCPUs (AMD EPYC)."]}}